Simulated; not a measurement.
{"formula": "Mn2VTe4", "space_group": "C2/m", "property": "electric field gradients and quadrupole couplings", "method": {"name": "r²SCAN", "program": "dft", "known_error": "In our tests on 74 crystals, none a known magnet or with a U, 83 quadrupole couplings lay typically 10% from the measured ones, but small ones can be far off, and in four salts with nearly degenerate d orbitals Fe's Mössbauer splittings were mostly 1.6 to 3 times too large."}, "notes": ["The gradients are for atoms at rest. Vzz is the tensor's principal value of largest size. A coupling is the size of eQVzz/h, for the isotope's tabulated quadrupole moment Q (Stone, IAEA, INDC(NDS)-0833, 2021). A site's number counts its element's sites in the structure's order.", "Spin–orbit coupling is left out, which can move the gradients at and beside Te. In our tests it moved some heavy elements' by next to nothing, and Bi's in Bi₂Se₃ by over half.", "The gradients are those of the magnetic state, whose order, uneven filling of the orbitals or slight distortion can give a site a gradient or an asymmetry that the structure's symmetry forbids. Where it makes a site's atoms differ, the largest is given. An NQR line leaves out the hyperfine field of that order, which would split it.", "The remaining notes are on the crystal's structure and ground state.", "r²SCAN can give a metal moments that are too large, or that the real one lacks, and can choose the wrong order."], "caution": "Some of these results are doubtful; see the notes after them.", "structure": {"cell": {"a": 14.124, "b": 4.079, "c": 7.034, "beta": 118.29}, "sites": [["Mn", "4i", 0.2625, 0, 0.2828], ["V", "2a", 0, 0, 0], ["Te", "4i", 0.1128, 0, 0.4477], ["Te", "4i", 0.3694, 0, 0.0254]], "relaxed_in": "r²SCAN", "starting_structure": "a calculated one from the Alexandria database"}, "values": {"sites": {"Mn": {"Vzz_1e21_V_per_m2": -0.42, "asymmetry": 0.74, "isotope": "55Mn", "quadrupole_coupling_size_MHz": 3.31, "highest_NQR_line_MHz": 0.915}, "V": {"Vzz_1e21_V_per_m2": 1.26, "asymmetry": 0.55, "Vzz_axis": "towards a neighbouring Te", "isotope": "51V", "quadrupole_coupling_size_MHz": 1.58, "highest_NQR_line_MHz": 0.328}, "Te1": {"Vzz_1e21_V_per_m2": 8.94, "asymmetry": 0.12}, "Te2": {"Vzz_1e21_V_per_m2": -6.5, "asymmetry": 0.02}}}, "ground_state": {"method": "r²SCAN", "program": "dft", "energy_above_hull_meV_per_atom": 49, "magnetic_order": "ferromagnetic"}, "notes_on_the_results": {"notes": ["By Löwdin's projections, V's d orbitals hold 3.85 electrons, and dxy + dx²−y² − (dxz + dyz)/2 − dz² is +0.10, with z along the axis of Vzz. These counts move charge from anions to cations, so they compare only between sites with like neighbours, and to about 0.03 electron. A positive imbalance makes Vzz more positive, but uneven p orbitals, which aren't counted, often outweigh it.", "At Mn, Te1 and Te2, a coarser mesh of k-points may change the gradient by up to a quarter, or by 0.04 × 10²¹ V/m² where it is small."]}, "run_times": {"this_property": ["r²SCAN single point with electric field gradients, 2 runs (7 atoms, spin-polarised): 71 s (1,125 k-points) and 1.9 min (2,304 k-points) on 16 vCPUs (AMD EPYC).", "r²SCAN single point (7 atoms, 480 k-points, spin-polarised): 40 s on 16 vCPUs (AMD EPYC).", "Together these used 60 vCPU-minutes."]}}